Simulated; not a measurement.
{"formula": "C26H26Cd2N4O10", "space_group": "P-1", "property": "Bader charges", "method": {"name": "r²SCAN+rVV10, with Bader's analysis of the density", "program": "our DFT code", "known_error": "In our tests on over 100 crystals, our DFT code's and VASP's mean charges of an element differed by 0.01 e in the median, and by about 0.3 e at most, in perchlorates, where our DFT code's match a calculation with all the electrons."}, "notes": ["Sites are numbered by element in the order of the structure's list, and are given only where an element's atoms differ by 0.05 e or more.", "A Bader charge is not an oxidation state: in a salt it's usually smaller, and in an alloy it also counts how the atoms share the space.", "Our own script averages the atoms' charges, and gives any maximum of the density on a bond between two like atoms of a non-metal or metalloid to those atoms.", "The remaining notes are on the crystal's structure and ground state.", "The gap in r²SCAN+rVV10 is typically 20 to 30% too narrow, by our tests."], "structure": {"cell": {"a": 8.297, "b": 9.079, "c": 10.054, "alpha": 70.39, "beta": 66.08, "gamma": 79.93}, "sites": [["N", "2i", 0.0456, 0.0111, 0.2219], ["N", "2i", 0.0869, 0.8155, 0.9172], ["H", "2i", 0.0659, 0.1561, 0.4814], ["H", "2i", 0.1272, 0.2463, 0.1197], ["H", "2i", 0.1213, 0.8629, 0.5493], ["H", "2i", 0.1067, 0.186, 0.7132], ["H", "2i", 0.1573, 0.5482, 0.5562], ["H", "2i", 0.2094, 0.8321, 0.2966], ["H", "2i", 0.2572, 0.0253, 0.2743], ["H", "2i", 0.2759, 0.9666, 0.8904], ["H", "2i", 0.4083, 0.901, 0.4535], ["H", "2i", 0.4769, 0.2063, 0.3404], ["H", "2i", 0.4806, 0.6689, 0.0632], ["H", "2i", 0.4952, 0.2224, 0.756], ["H", "2i", 0.4684, 0.3068, 0.1048], ["Cd", "2i", 0.176, 0.5874, 0.0474], ["C", "2i", 0.0408, 0.1605, 0.136], ["C", "2i", 0.0394, 0.923, 0.4829], ["C", "2i", 0.0867, 0.0639, 0.7744], ["C", "2i", 0.1522, 0.9447, 0.315], ["C", "2i", 0.1679, 0.9551, 0.8617], ["C", "2i", 0.2498, 0.459, 0.7997], ["C", "2i", 0.2462, 0.4548, 0.3067], ["C", "2i", 0.2543, 0.4514, 0.5532], ["C", "2i", 0.312, 0.3863, 0.4336], ["C", "2i", 0.3197, 0.3918, 0.6694], ["C", "2i", 0.4332, 0.2584, 0.4326], ["C", "2i", 0.4448, 0.2672, 0.6652], ["C", "2i", 0.4991, 0.1993, 0.548], ["O", "2i", 0.097, 0.5231, 0.8322], ["O", "2i", 0.1693, 0.5879, 0.2909], ["O", "2i", 0.273, 0.3756, 0.2155], ["O", "2i", 0.3458, 0.4505, 0.8734], ["O", "2i", 0.4341, 0.7177, 0.9828]], "relaxed_in": "r²SCAN+rVV10", "starting_structure": "a measured one from the Crystallography Open Database"}, "values": {"mean_charges_e": {"N": -1.33, "H": 0.16, "Cd": 1.38, "C": 0.42, "O": -1.26}, "charges_of_unlike_sites_e": {"H1": 0.02, "H2": 0.15, "H3": 0.02, "H4": 0.13, "H5": 0.1, "H6": 0.09, "H7": 0.04, "H8": 0.11, "H9": 0.05, "H10": 0.06, "H11": 0.62, "H12": 0.06, "H13": 0.63, "C1": 1.07, "C2": 0.02, "C3": 0.36, "C4": 0.35, "C5": 0.44, "C6": 1.7, "C7": 1.69, "C8": -0.02, "C9": -0.01, "C10": -0.02, "C11": -0.03, "C12": -0.03, "C13": -0.02}, "mean_basin_volumes_Å3": {"N": 12.6, "H": 5.8, "Cd": 15.2, "C": 9.2, "O": 16.4}}, "ground_state": {"method": "r²SCAN+rVV10", "program": "our DFT code", "energy_above_hull_meV_per_atom": 151, "magnetic_order": "none"}, "notes_on_the_results": {"notes": ["The basins leave out 3% of the cell, where the density is under 0.001 electrons per bohr³.", "The remaining notes are on the crystal's structure and ground state.", "Its volume ends 6% smaller than in the measured structure from which it began. The calculation leaves out thermal and zero-point expansion."]}, "run_times": {"this_property": ["Our DFT code, r²SCAN+rVV10 single point with Bader charges (68 atoms, 72 k-points): 52 s on 16 vCPUs (AMD EPYC)."]}}